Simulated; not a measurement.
{"material": "amorphous SiO₂/largely crystalline HfO₂ with an oxide layer of Mg, at 3.6×10¹⁴ cations/cm²", "family": "thinner and thicker dipole layers between amorphous silica and largely crystalline hafnia", "design": {"dopant": "Mg", "codopant": null, "share": 50, "cations": 4}, "added_cations_1e14_per_cm2": {"Mg": 3.63}, "method": "Learned potentials made this structure. NEP89 quenched the two films, and PET-MAD relaxed them, and then, with every mass set to 25 u, melted the middle of the stack at 5000 K, held it at 3200 K for 4.5 ps, cooled it to 1400 K in 9 ps and then to 100 K, and relaxed it. r²SCAN at 500 eV (PAW, Γ point, dipole correction) then relaxed it for up to 12 steps, towards 0.12 eV/Å. Atoms tagged 0 stayed where the potentials put them, and those tagged 2 moved as one body. The undoped stacks' and crystalline oxides' values were calculated beforehand in the DFT code, with the same PAW files. A threshold shift is the vacuum step of a blank, which is the same stack with a layer of HfO₂, less this stack's. The blank's layer has as many cations as this one. What HSE06 adds to the blank is taken from a blank with eight. No cell was tested for whether bonds still join the silica to the hafnia.", "check_against_measurements": "At this dose the method failed its check. With La, Al and Y, mean shifts from the blank were 0.165 V off, where predicting no shift gives 0.166, though the three came out in the measured order. From the stack with no layer, which wasn't the check's zero, they were 0.05 V off. The measured values were interpolated or scaled from other doses, and the other elements and quantities are unchecked at this one. Measured with Mg alone, in other stacks: −0.2 V (Ritzenthaler et al., ICICDT 2015) and −0.5 V (Sato et al., VLSI Symposium 2008), both at unknown doses.", "limits": "There is no silicon channel, gate metal or fixed charge, and the layer was put at the interface by hand. The potentials have no explicit long-range electrostatics. PET-MAD's energies favour large dipoles more than r²SCAN's do, so it probably exaggerates differences between layers. The slab's free faces can set its gap. The melt's height is fixed by an assumed volume for each oxide, which the added thickness mostly repeats.", "note": "This is one small glass. Its step scatters from glass to glass by 0.6 to 1.2 V, depending on the layer, so only the mean of many is a prediction. A state's shares are as the DFT code divides it among the atoms, and another division would give other shares.", "zero_of_the_shifts": "The blank only adds HfO₂ to HfO₂, which should shift nothing, yet its vacuum step lies 0.21 ± 0.05 V from that of the stack with no layer, for an unknown cause. So the zero of these shifts is unsure by about that much, and those from the blank were mostly more negative than the measured ones.", "threshold_shift_of_all_cells_V": {"mean": -0.235, "standard_error": 0.078, "cells": 127, "mean_from_the_stack_with_no_layer": -0.021}, "r2SCAN": {"vacuum_step_hafnia_less_silica_eV": -0.894, "slab_gap_eV": 4.585, "highest_filled_state_shares": {"O": 0.95, "Si": 0.0, "Hf": 0.05, "Mg": 0.0}, "lowest_empty_state_shares": {"O": 0.41, "Si": 0.0, "Hf": 0.59, "Mg": 0.0}, "threshold_shift_V": -0.991, "largest_force_left_eV_per_angstrom": 0.161, "dopants": {"Mg": {"effective_coordination_number": 4.81, "oxygen_bond_angstrom": 2.103, "share_of_its_oxygens_on_Si": 0.64, "share_of_its_oxygens_on_Hf": 0.57}}, "Si_O_Si_bridges": 42, "oxygens_on_one_Si": 12, "O_O_bonds": 0}, "structure_from_the_learned_potentials": {"cell_angstrom": [10.5, 10.5, 28.0], "elements": "O O Si O Si Si Si O O O O Si O O O O O O O Si O Si O Si O Si Si O O Si O Si O O O O O Si O O Si O Si Si O O Si O O O O Si Si O O O Si O Si O O O O O O O O Si O Si Si O Hf O O Hf O Hf O O Hf O Hf O O O O O Hf Hf O O Hf O O O O Hf O O Hf O O O O O O O Hf Hf O O O O Hf O Hf O Hf Hf O O Hf Hf Hf O O Hf O O Hf O Hf O O O O Hf O Hf O O O O O Mg Mg Mg Mg O O O", "tags": "01110001101101101001010101101101101111000100010111111011000110001001110122111111122221211221121121211211112212212122222112221121222221112211212111111111", "positions_angstrom": [[1.367, 3.552, 9.248], [0.601, 5.47, 11.127], [6.705, 5.159, 9.836], [2.96, 6.098, 13.133], [2.68, 0.043, 7.453], [1.785, 3.06, 7.752], [7.221, 2.867, 6.137], [6.445, 9.077, 11.505], [9.046, 9.048, 11.183], [1.906, 1.447, 7.685], [5.758, 7.495, 13.169], [5.538, 7.701, 11.565], [5.672, 4.278, 8.84], [0.21, 7.231, 13.259], [4.446, 6.142, 15.363], [3.459, 10.0, 8.799], [2.731, 3.685, 13.587], [0.466, 3.497, 6.826], [2.461, 7.602, 8.778], [1.095, 3.338, 13.363], [6.526, 1.433, 5.735], [1.153, 8.525, 13.578], [8.234, 2.994, 7.489], [7.655, 9.814, 10.76], [9.153, 5.465, 6.759], [3.034, 6.622, 14.688], [9.08, 1.379, 12.048], [6.089, 9.77, 6.969], [7.758, 0.83, 11.293], [4.944, 0.868, 14.389], [8.081, 5.749, 9.077], [0.052, 9.702, 11.014], [1.076, 2.988, 11.79], [5.876, 3.805, 6.35], [0.454, 9.539, 14.663], [1.148, 9.26, 12.124], [6.056, 6.447, 10.643], [1.495, 4.15, 10.723], [10.291, 7.312, 8.072], [7.688, 7.738, 7.547], [4.943, 3.433, 7.66], [10.096, 9.068, 17.289], [8.811, 6.591, 7.88], [9.366, 3.856, 6.607], [3.839, 0.305, 6.305], [4.064, 8.17, 10.926], [5.399, 0.698, 6.702], [3.048, 4.496, 11.035], [8.776, 5.66, 12.332], [7.34, 4.206, 13.917], [10.038, 3.797, 17.123], [10.365, 5.827, 12.563], [7.966, 4.227, 12.413], [5.242, 8.067, 8.759], [7.152, 4.142, 11.009], [0.271, 4.683, 13.654], [3.756, 8.474, 9.331], [8.5, 3.417, 5.217], [6.584, 8.789, 8.137], [3.431, 0.962, 13.86], [2.547, 8.167, 14.323], [1.533, 9.385, 7.156], [3.312, 3.668, 7.45], [7.314, 9.8, 9.186], [6.394, 0.888, 13.729], [0.505, 9.265, 9.549], [5.182, 1.82, 7.892], [9.622, 10.457, 14.869], [8.989, 2.959, 12.273], [3.578, 4.715, 12.557], [1.046, 8.33, 8.335], [10.311, 0.803, 11.139], [8.334, 9.499, 21.249], [4.836, 0.434, 22.776], [4.636, 6.657, 18.51], [8.233, 10.223, 17.35], [1.36, 3.937, 19.092], [2.879, 2.343, 15.248], [8.321, 9.135, 19.107], [3.001, 9.112, 17.173], [10.039, 7.695, 18.697], [10.081, 5.367, 20.967], [1.329, 4.248, 21.253], [3.084, 0.111, 20.964], [3.082, 5.358, 20.958], [1.324, 9.211, 19.141], [10.084, 0.116, 20.956], [2.844, 3.771, 16.897], [1.136, 5.138, 17.254], [6.584, 6.834, 22.349], [1.332, 0.433, 22.777], [1.906, 6.052, 15.705], [6.505, 7.621, 18.645], [1.329, 2.875, 22.727], [1.456, 6.644, 18.607], [8.286, 3.896, 19.148], [4.829, 2.876, 22.731], [10.066, 2.579, 18.705], [3.081, 2.832, 20.771], [1.177, 1.366, 18.596], [4.862, 10.306, 17.318], [8.331, 5.687, 22.783], [2.926, 1.102, 16.859], [8.302, 6.591, 19.044], [9.926, 6.311, 17.129], [8.469, 1.368, 18.645], [10.082, 8.09, 20.77], [6.583, 8.088, 20.766], [6.556, 2.494, 18.527], [10.083, 6.837, 22.355], [4.833, 5.685, 22.772], [4.806, 9.176, 19.119], [10.084, 2.84, 20.769], [4.927, 2.302, 15.295], [3.084, 6.832, 22.345], [3.083, 8.084, 20.762], [10.084, 1.583, 22.35], [6.585, 0.115, 20.959], [6.584, 1.581, 22.354], [3.106, 2.624, 18.585], [6.524, 9.017, 17.244], [8.334, 0.433, 22.777], [1.333, 9.498, 21.248], [3.083, 1.581, 22.355], [3.094, 7.862, 18.732], [4.832, 3.874, 18.918], [8.332, 8.129, 22.722], [1.27, 10.255, 17.365], [4.832, 8.126, 22.72], [8.335, 2.875, 22.724], [4.832, 4.244, 21.252], [6.584, 5.363, 20.961], [8.333, 4.25, 21.254], [0.969, 2.271, 14.538], [9.283, 0.776, 13.537], [8.257, 9.638, 15.241], [1.335, 8.127, 22.721], [4.834, 9.498, 21.248], [6.619, 1.024, 17.025], [8.308, 5.155, 17.541], [1.335, 5.686, 22.778], [6.886, 3.672, 16.904], [6.578, 2.836, 20.773], [6.736, 6.267, 17.078], [9.924, 0.774, 16.275], [4.997, 5.226, 17.167], [6.834, 2.671, 15.086], [5.889, 5.722, 14.031], [6.574, 9.307, 14.123], [5.096, 4.555, 12.761], [4.754, 1.376, 18.681], [5.022, 9.992, 15.291]]}, "structure_after_r2SCAN": {"cell_angstrom": [10.5, 10.5, 28.0], "elements": "O O Si O Si Si Si O O O O Si O O O O O O O Si O Si O Si O Si Si O O Si O Si O O O O O Si O O Si O Si Si O O Si O O O O Si Si O O O Si O Si O O O O O O O O Si O Si Si O Hf O O Hf O Hf O O Hf O Hf O O O O O Hf Hf O O Hf O O O O Hf O O Hf O O O O O O O Hf Hf O O O O Hf O Hf O Hf Hf O O Hf Hf Hf O O Hf O O Hf O Hf O O O O Hf O Hf O O O O O Mg Mg Mg Mg O O O", "tags": "01110001101101101001010101101101101111000100010111111011000110001001110122111111122221211221121121211211112212212122222112221121222221112211212111111111", "positions_angstrom": [[1.367, 3.552, 9.248], [0.672, 5.459, 11.128], [6.716, 5.097, 9.81], [2.646, 5.691, 13.311], [2.68, 0.043, 7.453], [1.785, 3.06, 7.752], [7.221, 2.867, 6.137], [6.427, 8.859, 11.542], [8.97, 8.943, 11.128], [1.906, 1.447, 7.685], [5.562, 7.166, 13.086], [5.441, 7.51, 11.522], [5.672, 4.278, 8.84], [-0.12, 7.125, 13.192], [4.084, 6.097, 15.439], [3.459, 10.0, 8.799], [2.32, 3.233, 13.626], [0.466, 3.497, 6.826], [2.461, 7.602, 8.778], [0.691, 3.138, 13.226], [6.526, 1.433, 5.735], [0.878, 8.347, 13.516], [8.234, 2.994, 7.489], [7.567, 9.699, 10.765], [9.153, 5.465, 6.759], [2.647, 6.355, 14.816], [8.887, 1.231, 12.082], [6.089, 9.77, 6.969], [7.6, 0.729, 11.253], [4.404, 0.332, 14.104], [8.081, 5.749, 9.077], [-0.037, 9.614, 11.004], [0.819, 2.941, 11.64], [5.876, 3.805, 6.35], [0.136, 9.362, 14.594], [1.027, 9.09, 12.096], [5.971, 6.331, 10.561], [1.509, 4.091, 10.743], [10.291, 7.312, 8.072], [7.688, 7.738, 7.547], [4.943, 3.433, 7.66], [9.485, 8.184, 16.856], [8.811, 6.591, 7.88], [9.366, 3.856, 6.607], [3.839, 0.305, 6.305], [4.016, 8.11, 10.912], [5.399, 0.698, 6.702], [3.058, 4.202, 11.265], [8.7, 5.494, 12.126], [7.197, 4.093, 13.835], [9.48, 2.879, 16.708], [10.252, 5.708, 12.472], [7.864, 4.118, 12.377], [5.242, 8.067, 8.759], [7.009, 4.027, 10.995], [0.069, 4.571, 13.608], [3.756, 8.474, 9.331], [8.5, 3.417, 5.217], [6.584, 8.789, 8.137], [2.913, 0.373, 13.462], [2.156, 7.851, 14.32], [1.533, 9.385, 7.156], [3.312, 3.668, 7.45], [7.314, 9.8, 9.186], [5.823, 0.598, 13.424], [0.505, 9.265, 9.549], [5.182, 1.82, 7.892], [9.157, 10.095, 14.766], [8.858, 2.812, 12.295], [3.339, 4.301, 12.881], [1.046, 8.33, 8.335], [10.192, 0.689, 11.274], [7.708, 8.327, 20.776], [4.21, -0.738, 22.304], [4.097, 5.532, 18.169], [7.626, 9.275, 17.058], [0.723, 2.853, 18.624], [2.192, 1.53, 14.934], [7.685, 8.009, 18.657], [2.459, 8.245, 16.853], [9.433, 6.695, 18.215], [9.456, 4.195, 20.495], [0.704, 3.076, 20.78], [2.458, -1.061, 20.492], [2.457, 4.186, 20.486], [0.712, 8.057, 18.671], [9.458, -1.056, 20.484], [2.293, 2.961, 16.543], [0.582, 4.206, 16.953], [5.958, 5.662, 21.877], [0.706, -0.739, 22.305], [1.658, 5.714, 15.963], [5.904, 6.577, 18.144], [0.704, 1.703, 22.255], [0.775, 5.536, 18.429], [7.684, 2.823, 18.637], [4.203, 1.704, 22.259], [9.442, 1.488, 18.179], [2.456, 1.66, 20.298], [0.608, 0.294, 18.37], [4.32, 9.282, 16.908], [7.705, 4.515, 22.311], [2.18, 0.25, 16.452], [7.685, 5.506, 18.524], [9.394, 5.374, 16.642], [7.81, 0.303, 18.405], [9.457, 6.918, 20.298], [5.957, 6.916, 20.294], [5.936, 1.496, 18.099], [9.458, 5.665, 21.883], [4.207, 4.513, 22.3], [4.254, 8.029, 18.637], [9.458, 1.668, 20.297], [4.232, 1.642, 15.121], [2.458, 5.66, 21.873], [2.457, 6.912, 20.29], [9.459, 0.411, 21.878], [5.959, -1.057, 20.487], [5.958, 0.409, 21.882], [2.48, 1.581, 18.174], [5.984, 8.026, 16.739], [7.709, -0.739, 22.304], [0.707, 8.326, 20.776], [2.458, 0.409, 21.883], [2.492, 6.721, 18.202], [4.218, 2.787, 18.522], [7.707, 6.956, 22.25], [0.705, 9.299, 17.043], [4.207, 6.954, 22.248], [7.709, 1.703, 22.252], [4.207, 3.072, 20.78], [5.958, 4.191, 20.488], [7.708, 3.078, 20.782], [0.338, 1.954, 14.219], [8.81, 0.528, 13.53], [7.874, 9.12, 14.902], [0.71, 6.955, 22.249], [4.209, 8.326, 20.776], [6.024, 0.025, 16.728], [7.762, 4.132, 17.031], [0.71, 4.514, 22.306], [6.208, 2.774, 16.482], [5.952, 1.664, 20.301], [6.231, 5.324, 16.442], [9.37, 0.178, 16.284], [4.403, 4.132, 16.82], [5.91, 2.56, 14.374], [5.71, 5.628, 14.412], [6.253, 9.022, 13.785], [4.765, 4.034, 13.482], [4.087, 0.296, 18.252], [4.548, 9.385, 14.845]]}, "run_times": ["melt and quench of 2 cells with the learned potential PET-MAD, 64 runs (152 atoms): 2,771 to 5,399 s each on 4 vCPUs (AMD EPYC, Intel Xeon).", "r²SCAN relaxation, 128 runs (152 atoms): 72 to 537 s each on 16 vCPUs (AMD EPYC, Intel Xeon).", "HSE06 single point, 4 runs (152 atoms): 340 to 747 s each on 16 vCPUs (AMD EPYC, Intel Xeon)."]}